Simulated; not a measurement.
{"formula": "RuBr3", "space_group": "P6_3/mcm", "property": "orbital make-up of the electronic states", "method": {"name": "r²SCAN+rVV10, with Löwdin's projections of the states", "program": "our DFT code", "known_error": "In our tests on 61 crystals, our DFT code and VASP agreed within 0.05 eV on a centre and 1 point on a share nine times in ten, but another choice of orbitals often changes a share by 10 to 60% of itself, and typically moves a centre by 0.1 eV, or by 0.3 for an early metal's d and 0.7 for a metal's p."}, "notes": ["Our DFT code projects the states on free atoms' orbitals, made orthogonal by Löwdin's method, and our own script averages over energy, so counts and shares are approximate.", "A shell's centre is the mean energy of the middle 80% of its filled states, over all its element's atoms, and its marks are the means around their 10% and 90% points. Its count includes its share of the bonds, so a formally empty shell has one too.", "Energies are from the Fermi level, and states are counted down to −12 eV, or −17 for Br 4p. A shell may have gaps between its marks, so its centre is a mean and needn't be a level. Weight in a distant band can pull a mark far out, and the centre too.", "Densities of states are of both spins, and are converged to about 5%, except beside narrow peaks and in dips. Those at the Fermi level are averaged over about 0.1 eV, so beside a steep edge they take in its tail.", "The rest of the states lies in shells that aren't named, such as most elements' outer s, or in no orbital, as between the atoms. Most metals' empty p shells aren't projected on, so their neighbours' counts and shares take in part of that weight.", "These states are calculated without spin–orbit coupling, which would split Br 4p.", "The remaining notes are on the crystal's structure and ground state.", "A measured crystal that otherwise matches it is reported with a distortion to a lower symmetry, which the calculated one lacks.", "Without a U, r²SCAN+rVV10 can turn an insulating oxide or halide with moments into a metal.", "r²SCAN+rVV10 can give a metal moments that are too large, or that the real one lacks, and can choose the wrong order."], "structure": {"cell": {"a": 6.435, "c": 5.809}, "sites": [["Ru", "2b", 0, 0, 0], ["Br", "6g", 0.3154, 0, 0.25]], "relaxed_in": "r²SCAN+rVV10", "starting_structure": "a calculated one from the Materials Project"}, "values": {"filled_shells": {"Ru 4d": {"electrons_per_atom": 6.9, "centre_eV": -2.42, "lower_mark_eV": -5.1, "upper_mark_eV": -0.3}, "Br 4p": {"electrons_per_atom": 5.2, "centre_eV": -3.29, "lower_mark_eV": -5.2, "upper_mark_eV": -1.1}}, "states_at_the_fermi_level_per_eV_per_atom": 0.67, "mean_states_per_eV_per_atom_in_ranges_from_the_fermi_level": {"−1.5 to 0 eV": 0.92, "−0.3 to 0 eV": 0.99, "0 to 0.3 eV": 0.38, "0 to 1.5 eV": 0.23}, "shares_at_the_fermi_level_percent": {"Ru 4d": 60, "Br 4p": 40, "the rest": 1}, "states_at_the_fermi_level_per_eV_per_atom_of_its_element": {"Ru 4d": 1.59, "Br 4p": 0.35}}, "ground_state": {"method": "r²SCAN+rVV10", "program": "our DFT code", "energy_above_hull_meV_per_atom": 0, "magnetic_order": "ferromagnetic"}, "notes_on_the_results": {"notes": ["Within 1.5 eV of the Fermi level the density of states, per eV and atom and averaged over about 0.1 eV, is highest (1.19) at −0.75 eV. It stays above half of that from −1.58 to +0.08 eV. Within 1.5 eV of the Fermi level it is lowest (0.015) at +1.10 eV."]}, "run_times": {"this_property": ["Our DFT code, r²SCAN+rVV10 single point with density of states, 2 runs (8 atoms, 12×12×12 k-mesh for the density of states, spin-polarised): 34 s (900 k-points) and 50 s (294 k-points) on 16 vCPUs (AMD EPYC)."]}}